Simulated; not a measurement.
{"material": "amorphous SiO₂/largely crystalline HfO₂ with an oxide layer of 50% Tb and 50% W", "family": "dipole layers between amorphous silica and largely crystalline hafnia", "design": {"dopant": "W", "codopant": "Tb", "share": 50}, "added_cations_1e14_per_cm2": {"Tb": 3.63, "W": 3.63}, "method": "Learned potentials made this structure. NEP89 quenched the two films, and PET-MAD relaxed them, and then, with every mass set to 25 u, melted the middle of the stack at 5000 K, held it at 3200 K for 4.5 ps, cooled it to 1400 K in 9 ps and then to 100 K, and relaxed it. r²SCAN in our DFT code at 500 eV (PAW, Γ point, dipole correction) then relaxed it for up to 12 steps, towards 0.12 eV/Å. Atoms tagged 0 stayed where the potentials put them, and those tagged 2 moved as one body. The undoped stacks' and crystalline oxides' values were calculated beforehand in our DFT code, with the same PAW files. A threshold shift is the vacuum step of a blank, which is the same stack with a layer of HfO₂, less this stack's. The learned potential is poor for open 4f shells, so it melted Y in place of Tb, and only the DFT relaxation tells the two apart. There Tb is trivalent, with its 4f electrons held in the core, so their levels are left out of the gap.", "check_against_measurements": "This method missed its check: for six elements, differences between mean shifts were 0.32 V off, where 0.25 was allowed and predicting no change gives 0.44. That supports a large change's direction, and not its size. The other quantities are unchecked. No measured shift was compared for Tb. No measured shift was compared for W.", "limits": "There is no silicon channel, gate metal or fixed charge, and the layer was put at the interface by hand. The potentials have no explicit long-range electrostatics. PET-MAD's energies favour large dipoles more than r²SCAN's do, so it probably exaggerates differences between layers. The slab's free faces can set its gap. The melt's height is fixed by an assumed volume for each oxide, which the added thickness mostly repeats.", "note": "This is one small glass. Its step scatters from glass to glass by 0.6 to 1.2 V, depending on the layer, so only the mean of many is a prediction. A state's shares are as our DFT code divides it among the atoms, and another division would give other shares.", "caution": "Some of these results are doubtful; see the notes after them.", "zero_of_the_shifts": "The blank only adds HfO₂ to HfO₂, which should shift nothing, yet its vacuum step lies 0.26 ± 0.05 V from that of the stack with no layer, for an unknown cause. So the zero of these shifts is unsure by about that much, and those from the blank were mostly more negative than the measured ones. This layer's mean shift is negative from the blank and positive from the stack with no layer, so the calculation doesn't show which way it moves a threshold.", "threshold_shift_of_all_cells_V": {"mean": -0.208, "standard_error": 0.063, "cells": 125, "mean_from_the_stack_with_no_layer": 0.048}, "r2SCAN": {"vacuum_step_hafnia_less_silica_eV": -1.093, "slab_gap_eV": 3.272, "highest_filled_state_shares": {"O": 0.94, "Si": 0.0, "Hf": 0.0, "W": 0.0, "Tb": 0.05}, "lowest_empty_state_shares": {"O": 0.4, "Si": 0.0, "Hf": 0.08, "W": 0.5, "Tb": 0.02}, "threshold_shift_V": 0.359, "largest_force_left_eV_per_angstrom": 0.06, "dopants": {"Tb": {"effective_coordination_number": 5.3, "oxygen_bond_angstrom": 2.266, "share_of_its_oxygens_on_Si": 0.19, "share_of_its_oxygens_on_Hf": 0.57}, "W": {"effective_coordination_number": 4.32, "oxygen_bond_angstrom": 1.826, "share_of_its_oxygens_on_Si": 0.0, "share_of_its_oxygens_on_Hf": 0.67}}, "Si_O_Si_bridges": 46, "oxygens_on_one_Si": 4, "O_O_bonds": 0}, "structure_from_the_learned_potentials": {"cell_angstrom": [10.5, 10.5, 30.0], "elements": "O O Si O O O O O O O Si O O O Si Si O O Si Si O O Si Si O O Si O Si Si O Si Si Si Si Si O Si Si O Si O Si O O O O O Si O O O O O O Si O O O O O O O Si O O Si O O O O O O Hf Hf Hf O O O Hf O O O O O Hf O O O Hf Hf Hf O O O Hf O O O O O Hf O O O O O O O Hf O O O O Hf O Hf O O Hf Hf O O O Hf O O O O O Hf O Hf Hf Hf Hf O Hf O O O Hf O Hf W O O Tb O O Tb O O O O O O O Tb O W O Tb O W O O O O W", "tags": "10100010110100101111011010000011100011111111101011110000100000100001011122112221211122111112122221211212212122121111121221112222222111121112222111111111111111111111111111", "positions_angstrom": [[8.429, 8.754, 10.005], [10.096, 2.97, 6.091], [1.081, 9.745, 11.345], [10.276, 7.886, 8.214], [8.275, 9.634, 7.571], [0.673, 5.413, 7.333], [8.281, 4.893, 10.381], [6.567, 9.819, 5.426], [1.146, 6.27, 9.773], [0.956, 0.544, 12.33], [7.968, 6.648, 6.44], [6.147, 6.395, 13.463], [10.433, 0.871, 7.635], [6.603, 4.826, 8.432], [6.329, 7.269, 12.158], [10.237, 1.318, 6.081], [5.079, 3.856, 13.202], [4.785, 0.814, 17.477], [8.138, 1.544, 11.931], [2.248, 5.539, 10.711], [8.426, 7.992, 5.584], [3.995, 2.286, 11.276], [5.396, 2.987, 11.902], [3.906, 7.888, 7.99], [3.438, 6.571, 11.018], [9.047, 0.356, 5.456], [1.273, 0.52, 8.466], [5.052, 3.951, 6.61], [8.095, 9.594, 5.958], [8.754, 8.41, 8.523], [5.867, 3.907, 10.674], [3.784, 8.157, 11.016], [3.256, 2.65, 9.833], [2.573, 0.771, 5.927], [4.541, 2.48, 7.061], [5.128, 10.182, 6.091], [2.52, 9.028, 11.595], [0.295, 1.533, 13.455], [8.723, 8.977, 11.558], [7.793, 7.968, 12.364], [6.722, 5.098, 10.032], [5.102, 8.361, 11.934], [0.339, 4.344, 12.572], [2.771, 4.196, 9.982], [1.7, 5.208, 12.23], [2.347, 10.496, 7.362], [6.61, 1.951, 12.257], [4.578, 6.407, 7.841], [9.226, 3.636, 10.063], [10.45, 3.87, 11.08], [6.315, 6.501, 10.698], [8.563, 2.22, 10.506], [7.896, 7.128, 8.009], [5.435, 1.147, 6.773], [3.135, 2.264, 6.265], [9.962, 4.317, 7.053], [8.224, 10.458, 11.87], [4.354, 2.448, 8.668], [2.32, 7.533, 7.751], [6.473, 6.124, 6.083], [8.878, 5.3, 6.33], [1.109, 0.936, 5.246], [4.054, 8.554, 9.462], [0.96, 6.769, 8.226], [9.624, 3.639, 8.5], [4.681, 8.892, 6.976], [5.628, 5.337, 7.234], [1.965, 1.776, 9.321], [3.78, 10.468, 5.167], [10.325, 8.798, 11.79], [9.236, 1.914, 13.095], [0.921, 10.042, 9.734], [5.714, 5.64, 22.822], [6.969, 2.138, 24.404], [0.17, 2.096, 20.675], [10.367, 1.647, 16.954], [8.437, 5.642, 23.009], [5.714, 2.138, 22.822], [5.677, 0.389, 24.779], [3.253, 4.102, 19.686], [5.675, 7.394, 24.778], [5.943, 2.868, 15.805], [6.456, 2.56, 18.548], [1.033, 3.001, 13.252], [0.422, 3.89, 24.77], [9.553, 7.39, 23.297], [2.135, 6.046, 20.045], [6.854, 10.258, 16.404], [7.01, 3.803, 20.653], [3.494, 7.37, 19.449], [8.426, 7.312, 19.472], [6.971, 9.136, 24.404], [6.932, 0.511, 20.604], [3.189, 2.141, 23.018], [5.717, 9.135, 22.82], [9.551, 3.89, 23.296], [0.423, 0.389, 24.771], [9.7, 5.642, 19.135], [8.439, 9.139, 23.01], [4.542, 3.994, 21.253], [9.982, 7.433, 21.106], [4.301, 7.393, 23.308], [10.16, 8.486, 18.775], [8.118, 7.388, 24.827], [2.863, 3.89, 24.83], [4.598, 7.483, 21.128], [5.675, 3.892, 24.779], [9.661, 3.846, 21.231], [8.116, 3.89, 24.822], [1.714, 9.139, 24.404], [8.257, 1.889, 16.852], [0.421, 7.39, 24.771], [4.605, 5.59, 19.248], [10.383, 3.564, 16.463], [6.058, 5.579, 20.693], [3.982, 2.236, 19.515], [5.837, 2.161, 20.633], [0.465, 5.634, 22.814], [6.278, 7.365, 16.521], [1.715, 5.638, 24.402], [6.97, 5.64, 24.403], [4.432, 0.193, 21.028], [1.824, 0.869, 17.654], [7.191, 7.446, 21.035], [9.552, 0.391, 23.298], [3.186, 9.142, 23.018], [2.862, 0.391, 24.833], [3.187, 5.642, 23.016], [0.462, 2.138, 22.816], [8.118, 0.389, 24.825], [4.303, 0.391, 23.309], [9.733, 0.284, 21.152], [9.955, 5.323, 15.618], [0.494, 9.299, 20.656], [6.031, 9.258, 20.64], [4.303, 3.892, 23.307], [1.619, 0.684, 20.43], [3.223, 0.365, 19.216], [1.435, 8.824, 16.035], [0.464, 9.135, 22.816], [8.435, 2.139, 23.01], [1.716, 2.14, 24.402], [2.861, 7.39, 24.831], [0.356, 5.425, 20.707], [10.42, 8.483, 16.854], [3.331, 1.86, 14.717], [9.34, 7.486, 15.845], [2.783, 0.227, 15.765], [4.69, 9.087, 18.848], [4.025, 5.176, 15.66], [6.194, 5.25, 15.188], [8.101, 4.956, 16.286], [3.239, 7.093, 17.415], [1.546, 3.64, 20.558], [9.713, 10.112, 16.778], [2.239, 8.932, 19.719], [7.12, 8.763, 18.773], [9.815, 5.012, 13.599], [8.329, 3.984, 18.404], [7.196, 5.843, 18.993], [5.81, 8.934, 17.125], [2.497, 4.251, 17.746], [3.106, 3.742, 14.028], [0.754, 6.413, 17.01], [6.406, 1.646, 16.958], [9.926, 2.283, 18.859], [4.37, 9.149, 16.11], [1.601, 5.199, 15.052], [0.554, 1.068, 14.974], [2.494, 5.642, 16.637]]}, "structure_after_r2SCAN": {"cell_angstrom": [10.5, 10.5, 30.0], "elements": "O O Si O O O O O O O Si O O O Si Si O O Si Si O O Si Si O O Si O Si Si O Si Si Si Si Si O Si Si O Si O Si O O O O O Si O O O O O O Si O O O O O O O Si O O Si O O O O O O Hf Hf Hf O O O Hf O O O O O Hf O O O Hf Hf Hf O O O Hf O O O O O Hf O O O O O O O Hf O O O O Hf O Hf O O Hf Hf O O O Hf O O O O O Hf O Hf Hf Hf Hf O Hf O O O Hf O Hf W O O Tb O O Tb O O O O O O O Tb O W O Tb O W O O O O W", "tags": "10100010110100101111011010000011100011111111101011110000100000100001011122112221211122111112122221211212212122121111121221112222222111121112222111111111111111111111111111", "positions_angstrom": [[8.367, 8.733, 9.993], [10.096, 2.97, 6.091], [1.033, 9.629, 11.259], [10.276, 7.886, 8.214], [8.275, 9.634, 7.571], [0.673, 5.413, 7.333], [8.218, 4.743, 10.438], [6.567, 9.819, 5.426], [1.127, 6.275, 9.776], [0.816, 0.452, 12.166], [7.968, 6.648, 6.44], [6.039, 6.256, 13.337], [10.433, 0.871, 7.635], [6.603, 4.826, 8.432], [6.291, 7.209, 12.114], [10.237, 1.318, 6.081], [5.086, 3.654, 13.201], [4.435, 0.304, 17.162], [8.082, 1.428, 11.818], [2.221, 5.51, 10.692], [8.426, 7.992, 5.584], [3.904, 2.282, 11.261], [5.359, 2.905, 11.822], [3.906, 7.888, 7.99], [3.421, 6.527, 11.014], [9.047, 0.356, 5.456], [1.273, 0.52, 8.466], [5.052, 3.951, 6.61], [8.095, 9.594, 5.958], [8.754, 8.41, 8.523], [5.751, 3.932, 10.662], [3.768, 8.113, 11.005], [3.219, 2.655, 9.796], [2.573, 0.771, 5.927], [4.541, 2.48, 7.061], [5.128, 10.182, 6.091], [2.48, 8.96, 11.558], [0.164, 1.397, 13.31], [8.698, 8.867, 11.548], [7.768, 7.868, 12.365], [6.695, 5.062, 10.03], [5.084, 8.327, 11.919], [0.304, 4.216, 12.484], [2.753, 4.202, 9.909], [1.662, 5.098, 12.182], [2.347, 10.496, 7.362], [6.538, 1.815, 12.055], [4.578, 6.407, 7.841], [9.19, 3.532, 10.034], [10.459, 3.749, 10.983], [6.326, 6.502, 10.626], [8.55, 2.08, 10.396], [7.896, 7.128, 8.009], [5.435, 1.147, 6.773], [3.135, 2.264, 6.265], [9.962, 4.317, 7.053], [8.223, 10.349, 11.891], [4.354, 2.448, 8.668], [2.32, 7.533, 7.751], [6.473, 6.124, 6.083], [8.878, 5.3, 6.33], [1.109, 0.936, 5.246], [4.057, 8.537, 9.464], [0.96, 6.769, 8.226], [9.624, 3.639, 8.5], [4.681, 8.892, 6.976], [5.628, 5.337, 7.234], [1.938, 1.77, 9.312], [3.78, 10.468, 5.167], [10.304, 8.649, 11.71], [9.125, 1.877, 12.994], [0.923, 9.972, 9.665], [5.316, 5.164, 22.552], [6.571, 1.662, 24.133], [-0.233, 1.627, 20.415], [10.041, 1.244, 16.712], [8.04, 5.166, 22.738], [5.317, 1.662, 22.551], [5.279, -0.087, 24.508], [2.879, 3.624, 19.42], [5.278, 6.918, 24.507], [5.549, 2.52, 15.673], [6.16, 1.97, 18.332], [0.946, 2.831, 13.129], [0.024, 3.414, 24.499], [9.156, 6.914, 23.026], [1.774, 5.566, 19.81], [6.513, 9.813, 16.127], [6.615, 3.331, 20.385], [3.111, 6.905, 19.211], [8.036, 6.866, 19.191], [6.574, 8.66, 24.133], [6.543, 0.029, 20.413], [2.792, 1.665, 22.747], [5.32, 8.659, 22.549], [9.154, 3.414, 23.025], [0.025, -0.087, 24.5], [9.352, 5.203, 18.835], [8.041, 8.663, 22.739], [4.149, 3.515, 20.987], [9.587, 6.963, 20.827], [3.904, 6.917, 23.037], [9.807, 8.073, 18.502], [7.721, 6.912, 24.556], [2.466, 3.414, 24.559], [4.231, 7.01, 20.871], [5.278, 3.416, 24.508], [9.27, 3.386, 20.948], [7.719, 3.414, 24.551], [1.316, 8.663, 24.133], [7.91, 1.466, 16.51], [0.024, 6.914, 24.5], [4.234, 5.124, 18.992], [10.047, 3.184, 16.33], [5.681, 5.112, 20.427], [3.633, 1.765, 19.226], [5.454, 1.68, 20.383], [0.067, 5.158, 22.543], [5.964, 6.962, 16.361], [1.318, 5.162, 24.132], [6.573, 5.164, 24.132], [4.042, -0.261, 20.786], [1.475, 0.44, 17.445], [6.824, 6.971, 20.772], [9.155, -0.085, 23.027], [2.789, 8.666, 22.747], [2.465, -0.086, 24.562], [2.79, 5.166, 22.746], [0.064, 1.662, 22.545], [7.721, -0.088, 24.554], [3.905, -0.085, 23.038], [9.34, -0.188, 20.891], [9.684, 4.948, 15.45], [0.101, 8.836, 20.394], [5.657, 8.782, 20.391], [3.906, 3.416, 23.036], [1.222, 0.219, 20.178], [2.837, -0.098, 19.004], [1.115, 8.434, 15.755], [0.066, 8.659, 22.545], [8.037, 1.663, 22.739], [1.318, 1.663, 24.131], [2.464, 6.914, 24.56], [-0.029, 4.96, 20.424], [10.102, 8.104, 16.588], [3.147, 1.364, 14.381], [9.017, 7.08, 15.62], [2.545, -0.179, 15.571], [4.314, 8.642, 18.599], [3.785, 4.856, 15.475], [5.959, 4.985, 14.997], [7.833, 4.565, 16.078], [2.916, 6.713, 17.196], [1.136, 3.16, 20.212], [9.393, 9.72, 16.475], [1.873, 8.463, 19.524], [6.763, 8.354, 18.551], [9.662, 4.82, 13.418], [8.0, 3.52, 18.143], [6.828, 5.38, 18.736], [5.426, 8.54, 16.88], [2.219, 3.796, 17.463], [3.042, 3.323, 13.889], [0.477, 6.022, 16.76], [6.075, 1.205, 16.69], [9.511, 1.772, 18.606], [4.054, 8.647, 15.77], [1.36, 4.716, 14.864], [0.351, 0.806, 14.789], [2.222, 5.234, 16.407]]}, "notes_on_the_results": {"known_limit": "Where our DFT code holds a lanthanide's 4f shell in the core, it uses pslibrary's PAW files with an added f projector. That projector was set by agreement with VASP, so a repeat in VASP isn't wholly independent. "}, "run_times": ["melt and quench of 2 cells with the learned potential PET-MAD, 64 runs (170 atoms): 2,822 to 5,839 s each on 4 vCPUs (AMD EPYC, Intel Xeon).", "r²SCAN relaxation in our DFT code, 128 runs (170 atoms): 163 to 1,241 s each on 16 vCPUs (AMD EPYC, Intel Xeon).", "HSE06 single point in our DFT code, 3 runs (170 atoms): 606 to 1,069 s each on 16 vCPUs (AMD EPYC, Intel Xeon)."]}